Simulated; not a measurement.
{"property": "formation energy and charge levels of a defect in a 2D semiconductor or insulator", "host": "monolayer PtSe₂ (1T)", "formula": "PtSe2", "defect": "an adatom of Sc", "symbol": "Sc_ad", "series": ["Adatoms on monolayer PtSe₂, with what is put in changing", "Monolayers with Sc as an adatom, with the host changing"], "method": "Plane-wave PAW DFT in our DFT code, on a free-standing monolayer that repeats only in its plane, with no symmetry and no vibrations. r²SCAN+rVV10 made 110 rough relaxations in a cell of 36 sites at one k-point, from different sites, remade bonds, random moves and net spins, and from the lowest neutral shapes among 120 relaxations in a learned potential. The search had no starts from the learned potential PET-MAD. In 3,051 other cases its starts gave a neutral form over 0.1 eV (4% of a typical gap) below the other first starts' in 1.0%, and such a form of another defect in 2.4%. That test covered only neutral states. r²SCAN+rVV10 relaxed the lowest few at each charge in the main cell of 75 sites at Γ, and HSE06, which has no dispersion here, relaxed the lowest few of those, and each charge's shape at the next. r²SCAN+rVV10 also tried HSE06's lowest. rev-vdW-DF2 relaxed only r²SCAN+rVV10's lowest, or failing that HSE06's. Each of these three functionals has its own lattice, which is held. Forces were brought under 0.025 eV/Å. The charges from −2 to +2 were tried. The screened hybrid is a single point on HSE06's structure. It is r²SCAN with a share of exact exchange that follows the sheet's calculated screening, from 6% at short range to 100% at long range. Spin–orbit coupling is only in the values that name it, which are single points with any moment along the normal. Each listed charge's lowest state in the main cell was tested by our DFT code's search for lower electronic states. A charged cell is corrected to a lone defect by our own form of the dielectric-slab correction (after Komsa and others, Phys. Rev. X 4, 031044), with r²SCAN+rVV10's static polarisabilities and the far atoms' potentials.", "lab_check_and_known_error": "This kind missed its lab check for levels, sites and ionisation energies, and passed it for the type of doping. The levels were measured by tunnelling in Mo and W dichalcogenides on substrates, while these sheets are free, and are themselves uncertain by 0.1 to 0.35 eV. With spin–orbit shifts added, HSE06's one-electron levels missed 21 measured depths by 0.30 eV on average (14% of the gap, against a mark of 10%), mostly by being shallower, and ordered 87% of clearly different pairs rightly. Its charge transition levels missed 12 by 0.29 eV (15%), the screened hybrid's by 0.27 (14%), and both ordered only 55% rightly. HSE06 had the measured type of doping in 24 of 26 cases, and the site, shape or spin in 10 of 14, some of them measured on thicker crystals, and two hosts' ionisation energies missed by 3% on average. Before doubtful measurements were set aside those were 25 of 29, 10 of 15 and, for three hosts, 6%. No formation energy was checked against a measurement. In r²SCAN+rVV10, and mostly in Mo and W dichalcogenides, a cell about twice as large moved formation energies and levels by 0.02 eV on average (under 1% of the mean energy or gap), though a shallow carrier's can move by 0.2. In that functional VASP repeated 49 formation energies to 0.02 eV on average (0.7% of their mean size), and 99 levels to under 0.01 eV (0.3% of the gap). In 59 cases from across this kind, a search with three times the starts found an HSE06 state that was over 0.1 eV lower (4% of a typical gap) at 10 of 195 charges, by up to 0.85 eV, though at none in a Mo or W dichalcogenide.", "definitions": "A defect counts as named while its guests stay near their sites and no other atom leaves its own by most of a bond. Other defects of the same atoms, such as swaps, weren't searched in full. Charge transition levels are thermodynamic, between the lowest shapes and spins found at each charge, and include the weakly screened energy of charging a sheet in vacuum. Of the band gaps, only the screened hybrid's and G₀W₀'s have that energy too, so a level just beyond another method's edge (a negative depth) can be inside a free sheet's gap. The screened hybrid's depths can be a few tenths of an eV too large, as its gap is mostly wider than G₀W₀'s and lacks spin–orbit coupling. A substrate or a dielectric would narrow the gap, and make donors and acceptors shallower. A carrier spreads over the cell if its mean weight on the outer half of the atoms is over 60% of that on all. A charge that is only such a carrier isn't counted, and a method that doesn't hold a charge has no value for its levels. A defect that is positive at mid-gap acts as a donor, and one that is negative as an acceptor, while a neutral one may still be a deep trap. There two charges are given where a level lies within 0.1 eV, and a neutral defect's spread carrier counts as given up. The screening length is 2π times the in-plane polarisability. One-electron levels are Kohn–Sham eigenvalues above that method's valence band, aligned by the far atoms with no charge correction. They're among the ten bands on either side of the last filled one, less those that spread over the cell. Without spin or spin–orbit coupling each holds two electrons. HSE06's solid reservoirs have r²SCAN+rVV10's cells, which are scaled to its own minimum unless they hold layers, chains or molecules. In a limit that is rich in one of the host's elements, the monolayer sets the other's, and no further compound is considered. A method in which the monolayer is unstable against its elements has no such limits. Heights count from the bent sheet, and nearest atoms are in Å from the defect's middle, with z along the normal. Moments are Hirshfeld's. A small v is a vacancy.", "notes": ["HSE06 suits metals poorly, so its formation energies that rest on metallic Pt are less sure, though the levels don't rest on that. In HSE06, r²SCAN+rVV10 and rev-vdW-DF2 that metal has a cohesion of about 4.9, 6.1 and 5.9 eV an atom.", "In HSE06 and r²SCAN+rVV10 neutral Sc_ad is metastable, since the same atoms are lower as another defect, which is described at the end. No barrier between them was calculated, and no other neutral value is of that form.", "Sc_ad(0) is counted, in r²SCAN+rVV10 and the runs that start from it, with another shape. There: One Se lies 1.32 Å outwards and 1.08 Å sideways from a site of Se, with 1 Sc at 2.44 Å and 1 Pt at 2.60 Å. From it, that site's other neighbours are 2 Pt at 4.05 Å. One Sc lies 0.22 Å outwards and 1.06 Å sideways from a site of Se, with 4 Se at 2.44, 2.88 (×2) and 3.09 Å and 4 Pt at 2.54 (×2), 3.47 and 3.59 Å. The sheet bends by 0.2 Å across the cell.", "In r²SCAN+rVV10 the level to the charge -2 lies well inside the conduction band, and isn't listed.", "In the screened hybrid the charge +2 is stable over less than 0.15 eV, which is within the method's error."], "host_values": {"lattice_constants_Å": {"HSE06": [3.692], "r²SCAN+rVV10": [3.684], "rev-vdW-DF2": [3.719]}, "bonds_in_HSE06_Å": {"Pt–Se": [2.5]}, "band_gap_eV": {"HSE06": 1.98, "screened hybrid": 2.47, "r²SCAN+rVV10": 1.57, "rev-vdW-DF2": 1.3, "r²SCAN+rVV10 with spin–orbit coupling": 1.4, "G₀W₀ from r²SCAN, on HSE06's structure": 2.35}, "valence_band_from_the_vacuum_eV": {"HSE06": -6.13, "screened hybrid": -6.44, "r²SCAN+rVV10": -5.95, "rev-vdW-DF2": -5.86, "r²SCAN+rVV10 with spin–orbit coupling": -5.75}, "static_screening_length_in_r²SCAN+rVV10_Å": 45.9, "formation_energy_eV_per_formula_unit": {"HSE06": -1.55, "r²SCAN+rVV10": -1.06, "rev-vdW-DF2": -0.88}}, "formation_energy_when_neutral_eV": {"caution": "Some of these results are doubtful; see the notes after them.", "from hcp Sc": {"HSE06": -0.54, "r²SCAN+rVV10": -0.54, "rev-vdW-DF2": -0.51}, "notes_on_the_results": {"caution": ["The defect overlaps its images, so this value depends on the cell's size. In r²SCAN+rVV10 it moves by +0.14 eV from Γ to the zone's boundary. At the charge 0, r²SCAN+rVV10 has another shape or spin than HSE06, and rev-vdW-DF2 starts from that. At the charge 0 the same atoms were 1.2 eV lower as another defect, in HSE06, which isn't counted."]}}, "energy_released_as_the_free_neutral_atom_joins_the_sheet_eV": {"HSE06": 4.08, "r²SCAN+rVV10": 4.7, "rev-vdW-DF2": 4.62}, "charge_with_the_Fermi_level_at_mid_gap": {"HSE06": "0", "screened hybrid": "0", "r²SCAN+rVV10": "0", "rev-vdW-DF2": "0"}, "charges_stable_within_the_gap": {"HSE06": [1, 0, -1], "screened hybrid": [2, 1, 0, -1]}, "charge_transition_levels": [{"transition": "(+2/+1)", "from_the_vacuum_eV": {"HSE06": -6.37, "screened hybrid": -6.36, "r²SCAN+rVV10": -6.34, "rev-vdW-DF2": -6.37, "r²SCAN+rVV10 with spin–orbit coupling": -6.34}, "above_the_valence_band_eV": {"HSE06": -0.24, "screened hybrid": 0.08, "r²SCAN+rVV10": -0.39, "rev-vdW-DF2": -0.51, "r²SCAN+rVV10 with spin–orbit coupling": -0.59}, "below_the_conduction_band_eV": {"HSE06": 2.22, "screened hybrid": 2.39, "r²SCAN+rVV10": 1.96, "rev-vdW-DF2": 1.81, "r²SCAN+rVV10 with spin–orbit coupling": 1.98}}, {"transition": "(+1/0)", "caution": "Some of these results are doubtful; see the notes after them.", "from_the_vacuum_eV": {"HSE06": -5.32, "screened hybrid": -5.34, "r²SCAN+rVV10": -5.37, "rev-vdW-DF2": -5.39, "r²SCAN+rVV10 with spin–orbit coupling": -5.39}, "above_the_valence_band_eV": {"HSE06": 0.81, "screened hybrid": 1.1, "r²SCAN+rVV10": 0.58, "rev-vdW-DF2": 0.47, "r²SCAN+rVV10 with spin–orbit coupling": 0.36}, "below_the_conduction_band_eV": {"HSE06": 1.17, "screened hybrid": 1.37, "r²SCAN+rVV10": 1.0, "rev-vdW-DF2": 0.83, "r²SCAN+rVV10 with spin–orbit coupling": 1.03}, "notes_on_the_results": {"caution": ["At the charge 0, r²SCAN+rVV10 has another shape or spin than HSE06, and rev-vdW-DF2 starts from that. At the charge 0 the same atoms were 1.2 eV lower as another defect, in HSE06, which isn't counted."]}}, {"transition": "(0/-1)", "caution": "Some of these results are doubtful; see the notes after them.", "from_the_vacuum_eV": {"HSE06": -4.98, "screened hybrid": -5.02, "r²SCAN+rVV10": -4.93, "rev-vdW-DF2": -4.92, "r²SCAN+rVV10 with spin–orbit coupling": -4.89}, "above_the_valence_band_eV": {"HSE06": 1.16, "screened hybrid": 1.42, "r²SCAN+rVV10": 1.02, "rev-vdW-DF2": 0.94, "r²SCAN+rVV10 with spin–orbit coupling": 0.86}, "below_the_conduction_band_eV": {"HSE06": 0.82, "screened hybrid": 1.05, "r²SCAN+rVV10": 0.56, "rev-vdW-DF2": 0.36, "r²SCAN+rVV10 with spin–orbit coupling": 0.54}, "notes_on_the_results": {"caution": ["At the charge 0, r²SCAN+rVV10 has another shape or spin than HSE06, and rev-vdW-DF2 starts from that. At the charge 0 the same atoms were 1.2 eV lower as another defect, in HSE06, which isn't counted."]}}], "agreement_of_the_methods": "HSE06, r²SCAN+rVV10 and rev-vdW-DF2 agree on the sign of the formation energy from the elements, and span 0.03 eV, or 6% of the largest. HSE06, screened hybrid, r²SCAN+rVV10 and rev-vdW-DF2 agree on its charge at mid-gap. From the vacuum, the 4 functionals' (+2/+1) levels span 0.03 eV, or 2% of HSE06's gap. From the vacuum, the 4 functionals' (+1/0) levels span 0.07 eV, or 4% of HSE06's gap. From the vacuum, the 4 functionals' (0/-1) levels span 0.10 eV, or 5% of HSE06's gap.", "states": [{"charge": 2, "method": "HSE06", "net_spin_μB": 1, "structure": "One Sc lies 0.48 Å beyond the sheet's outer plane of atoms, in line with a site of Se on the sheet's far side along the normal, with 4 Se at 2.49, 2.52, 2.55 and 2.83 Å and 3 Pt at 2.69, 2.79 and 2.95 Å. Of the host's atoms, these have drawn apart: Pt–Se from 2.50 to 3.60 Å. The sheet bends by 0.3 Å across the cell.", "largest_moments_μB": ["Se 0.44", "Pt 0.25", "Sc 0.06"], "Bader_charges_e": ["Sc +1.74"], "one_electron_levels_in_the_gap_eV": {"HSE06": ["1.58: up, empty, 58% on Se, 36% on Pt, 6% on Sc", "1.66: up, empty, 55% on Se, 36% on Pt, 9% on Sc", "1.80: up, empty, 59% on Se, 37% on Pt", "1.88: up, empty, 60% on Se, 36% on Pt", "1.94: up, empty, 59% on Se, 37% on Pt", "1.10: down, empty, 59% on Se, 33% on Pt, 8% on Sc", "1.59: down, empty, 58% on Se, 36% on Pt, 6% on Sc", "1.67: down, empty, 55% on Se, 36% on Pt, 9% on Sc", "1.81: down, empty, 59% on Se, 37% on Pt", "1.89: down, empty, 60% on Se, 36% on Pt"], "r²SCAN+rVV10 with spin–orbit coupling": ["0.52: empty", "0.95 (×2): empty", "1.03 (×2): empty", "1.17 (×2): empty", "1.22 (×2): empty", "1.30 (×2): empty", "1.37 (×3): empty"]}, "charge_correction_eV": 3.15, "nearest_atoms": ["Sc 0.00 0.00 2.06", "Se 2.44 0.49 2.09", "Se -2.29 0.97 1.65", "Se -0.20 -2.53 1.79", "Pt -0.28 2.02 0.31", "Pt 1.82 -1.39 0.46", "Se -0.08 -0.22 -0.77", "Pt -2.04 -1.30 0.37"]}, {"charge": 1, "method": "HSE06", "net_spin_μB": 0, "structure": "One Se lies 0.58 Å outwards and 0.93 Å sideways from a site of Se, with 1 Sc at 2.50 Å and 2 Pt at 2.52 and 2.57 Å. From it, that site's other neighbours are 1 Pt at 3.75 Å. One Sc lies 0.39 Å beyond the sheet's outer plane of atoms, in a hollow, with 4 Se at 2.50, 2.53, 2.63 and 2.80 Å and 3 Pt at 2.54, 2.78 and 3.00 Å. The sheet bends by 0.3 Å across the cell.", "Bader_charges_e": ["Se -0.47", "Sc +1.73"], "one_electron_levels_in_the_gap_eV": {"HSE06": ["0.53: filled, 70% on Se, 25% on Pt, 5% on Sc", "1.67: empty, 59% on Se, 36% on Pt", "1.82: empty, 56% on Se, 37% on Pt, 7% on Sc", "1.93: empty, 61% on Se, 37% on Pt"], "r²SCAN+rVV10 with spin–orbit coupling": ["0.42 (×2): filled", "1.04 (×2): empty", "1.18 (×2): empty", "1.24 (×2): empty", "1.28 (×2): empty"]}, "charge_correction_eV": 0.82, "nearest_atoms": ["Se 1.24 0.15 2.11", "Sc -1.24 -0.15 1.93", "Pt 0.55 -1.68 0.44", "Pt 2.32 1.55 0.31", "Se -3.61 0.66 1.56", "Pt -1.62 1.70 0.23", "Se -1.47 -2.76 1.75", "Se -1.35 -0.53 -0.84", "Se 0.35 2.52 -0.91", "Pt -3.32 -1.59 0.32", "Se 2.23 -0.59 -0.99", "Se 4.30 0.52 1.43", "Se 2.43 -2.82 1.53", "Se 2.28 3.75 1.48", "Se -1.58 3.82 1.42"], "next_states_found": [{"higher_by_eV": {"HSE06": 0.2}, "net_spin_μB": 0, "structure": "One Sc lies 0.40 Å beyond the sheet's outer plane of atoms, in line with a site of Se on the sheet's far side along the normal, with 4 Se at 2.55 (×3) and 2.70 Å and 3 Pt at 2.74 and 2.79 (×2) Å. Of the host's atoms, these have drawn apart: Pt–Se from 2.50 to 3.43 Å (×2). The sheet bends by 0.3 Å across the cell. Its moments are opposed (a broken-symmetry state), so this isn't a true gap between multiplets."}, {"higher_by_eV": {"HSE06": 0.2}, "net_spin_μB": 2, "structure": "One Sc lies 0.40 Å beyond the sheet's outer plane of atoms, in line with a site of Se on the sheet's far side along the normal, with 4 Se at 2.55 (×3) and 2.70 Å and 3 Pt at 2.75 and 2.79 (×2) Å. Of the host's atoms, these have drawn apart: Pt–Se from 2.50 to 3.43 Å (×2). The sheet bends by 0.3 Å across the cell."}]}, {"charge": 0, "method": "HSE06", "net_spin_μB": 1, "structure": "One Se lies 0.54 Å outwards and 0.85 Å sideways from a site of Se, with 2 Pt at 2.52 and 2.55 Å and 1 Sc at 2.56 Å. From it, that site's other neighbours are 1 Pt at 3.64 Å. One Sc lies 0.31 Å beyond the sheet's outer plane of atoms, in line with a site of Se on the sheet's far side along the normal, with 4 Se at 2.55 (×2), 2.61 and 2.68 Å and 3 Pt at 2.62, 2.75 and 2.87 Å. Of the host's atoms, these have drawn apart: Pt–Se from 2.50 to 3.32 Å. The sheet bends by 0.3 Å across the cell.", "largest_moments_μB": ["Se 0.39", "Pt 0.32", "Se 0.07"], "Bader_charges_e": ["Se -0.48", "Sc +1.73"], "one_electron_levels_in_the_gap_eV": {"HSE06": ["0.29: up, filled, 65% on Se, 33% on Pt", "0.62: up, filled, 69% on Se, 27% on Pt", "1.89: up, empty, 56% on Se, 36% on Pt, 7% on Sc", "1.96: up, empty, 57% on Se, 38% on Pt, 5% on Sc", "0.61: down, filled, 69% on Se, 27% on Pt", "1.53: down, empty, 58% on Se, 38% on Pt", "1.90: down, empty, 57% on Se, 36% on Pt, 7% on Sc"], "r²SCAN+rVV10 with spin–orbit coupling": ["0.16: filled", "0.27: filled", "0.39: filled", "0.50: empty"]}, "nearest_atoms": ["Se 1.24 0.28 2.08", "Sc -1.24 -0.28 1.84", "Pt 2.39 1.65 0.31", "Pt 0.72 -1.62 0.46", "Pt -1.50 1.75 0.20", "Se -3.52 0.78 1.43", "Se -0.88 -2.86 2.00", "Se -1.23 -0.50 -0.83", "Pt -3.30 -1.45 0.22", "Se 0.45 2.62 -0.94", "Se 2.35 -0.47 -1.01", "Se 4.36 0.61 1.44", "Se 2.60 -2.71 1.56", "Se 2.34 3.85 1.49", "Se -1.50 3.88 1.37"], "next_states_found": [{"higher_by_eV": {"HSE06": 0.04}, "net_spin_μB": 1, "structure": "One Se lies 1.30 Å outwards and 1.03 Å sideways from a site of Se, with 1 Sc at 2.44 Å and 1 Pt at 2.59 Å. From it, that site's other neighbours are 2 Pt at 3.98 Å. One Sc lies 0.28 Å outwards and 1.16 Å sideways from a site of Se, with 4 Se at 2.44, 2.79, 2.85 and 3.03 Å and 4 Pt at 2.51, 2.62, 3.50 and 3.57 Å. The sheet bends by 0.2 Å across the cell."}]}, {"charge": -1, "method": "HSE06", "net_spin_μB": 0, "structure": "One Se lies 1.35 Å outwards and 1.09 Å sideways from a site of Se, with 1 Sc at 2.44 Å and 1 Pt at 2.60 Å. From it, that site's other neighbours are 2 Pt at 4.05 Å. One Sc lies 0.23 Å outwards and 1.04 Å sideways from a site of Se, with 4 Se at 2.44, 2.90 (×2) and 3.04 Å and 4 Pt at 2.52 (×2), 3.46 and 3.61 Å. The sheet bends by 0.2 Å across the cell.", "Bader_charges_e": ["Se -0.78", "Sc +1.73"], "one_electron_levels_in_the_gap_eV": {"HSE06": ["0.05: filled, 84% on Se, 12% on Pt", "0.51: filled, 72% on Se, 23% on Pt, 5% on Sc", "0.59: filled, 73% on Se, 21% on Pt, 6% on Sc"], "r²SCAN+rVV10 with spin–orbit coupling": ["0.42 (×2): filled", "0.52 (×2): filled"]}, "charge_correction_eV": 0.76, "nearest_atoms": ["Se 0.92 0.53 2.78", "Sc -0.92 -0.53 1.59", "Pt 1.91 1.10 0.44", "Pt 0.00 -2.24 -0.02", "Pt -1.94 1.12 -0.02", "Se -1.89 -3.25 1.30", "Se -3.76 -0.01 1.30", "Se -1.81 -1.04 -1.27", "Se 0.08 2.05 -0.99", "Se 1.81 -0.96 -0.99", "Se 1.88 3.34 1.51", "Se 3.83 -0.04 1.51", "Pt -3.71 -2.14 -0.03", "Se -1.94 3.18 1.33", "Se 1.78 -3.27 1.33"], "next_states_found": [{"higher_by_eV": {"HSE06": 0.27}, "net_spin_μB": 0, "structure": "One Sc lies 0.30 Å beyond the sheet's outer plane of atoms, in line with a site of Se on the sheet's far side along the normal, with 4 Se at 2.55, 2.62 (×2) and 2.65 Å and 3 Pt at 2.70 (×2) and 2.74 Å. Of the host's atoms, these have drawn apart: Pt–Se from 2.50 to 2.99 Å (×2) and Pt–Se from 2.50 to 3.56 Å (×2). The sheet bends by 0.3 Å across the cell."}]}], "lowest_neutral_shapes_of_the_search": [{"method": "r²SCAN+rVV10, roughly, in the small cell", "above_the_lowest_eV": 0.0, "net_spin_μB": 1, "structure": "One Sc lies 0.30 Å beyond the sheet's outer plane of atoms, in line with a site of Se on the sheet's far side along the normal, with 4 Se at 2.52 (×2), 2.59 and 2.73 Å and 3 Pt at 2.60, 2.73 and 2.87 Å. Of the host's atoms, these have drawn apart: Pt–Se from 2.51 to 3.13 Å and Pt–Se from 2.51 to 3.63 Å. The sheet bends by 0.1 Å across the cell."}, {"method": "r²SCAN+rVV10, roughly, in the small cell", "above_the_lowest_eV": 0.39, "net_spin_μB": 1, "structure": "One Sc lies 0.99 Å beyond the sheet's outer plane of atoms, in a hollow, with 1 Pt at 2.45 Å and 3 Se at 2.52 and 2.62 (×2) Å. Of the host's atoms, these have drawn apart: Pt–Se from 2.51 to 3.61 Å."}, {"method": "r²SCAN+rVV10, roughly, in the small cell", "above_the_lowest_eV": 0.52, "net_spin_μB": 3, "structure": "One Sc lies 0.46 Å beyond the sheet's outer plane of atoms, in line with a site of Se on the sheet's far side along the normal, with 4 Se at 2.49, 2.52 (×2) and 2.78 Å and 3 Pt at 2.79 and 2.81 (×2) Å. Of the host's atoms, these have drawn apart: Pt–Se from 2.51 to 3.33 Å and Pt–Se from 2.51 to 3.34 Å. The sheet bends by 0.1 Å across the cell."}, {"method": "r²SCAN+rVV10, roughly, in the small cell", "above_the_lowest_eV": 1.14, "net_spin_μB": 3, "structure": "One Sc lies 1.49 Å beyond the sheet's outer plane of atoms, in line with a site of Pt along the normal, with 3 Se at 2.54 and 2.56 (×2) Å and 1 Pt at 2.86 Å."}], "the_same_neutral_atoms_as_another_defect": {"lower_by_eV": {"HSE06": 1.21, "r²SCAN+rVV10": 1.21}, "method": "HSE06", "net_spin_μB": 1, "structure": "One Pt lies 1.78 Å along the normal and 0.30 Å sideways from a site of Pt, with 3 Se at 2.40 (×2) and 2.53 Å and 1 Sc at 2.47 Å. From it, that site's other neighbours are 3 Se at 3.83 and 4.28 (×2) Å. One Sc lies 0.64 Å along the normal and 0.13 Å sideways from a site of Pt, with 3 Pt at 2.47 and 3.61 (×2) Å and 6 Se at 2.59 (×2), 2.62, 2.91 and 3.41 (×2) Å."}, "run_times": ["r²SCAN+rVV10 single point in our DFT code (36 atoms): 16 s on 4 vCPUs (AMD EPYC).", "r²SCAN+rVV10 rough relaxations of the search, up to eight in turn, in our DFT code, 19 runs (37 atoms): 86 to 5,297 s each on 4 vCPUs (AMD EPYC 9755).", "relaxations with a learned potential, and not DFT (37 atoms): 4 s on one shared H100.", "r²SCAN+rVV10 single point in our DFT code, 6 runs (75 to 76 atoms): 33 to 188 s each on 16 vCPUs (AMD EPYC, AMD EPYC 9755, Intel Xeon 6975P-C, Intel Xeon Platinum 8488C).", "r²SCAN+rVV10 relaxation in our DFT code, 16 runs (76 atoms): 143 to 338 s each on 16 vCPUs (AMD EPYC 9755, Intel Xeon 6975P-C).", "HSE06 single point in our DFT code (75 atoms): 15 s on one H200.", "HSE06 relaxation in our DFT code, 17 runs (76 atoms): 12 to 24 s each on one H100.", "r²SCAN+rVV10 search for a lower electronic state in our DFT code, 6 runs (76 atoms): 314 to 409 s each on 16 vCPUs (AMD EPYC 9755).", "HSE06 search for a lower electronic state in our DFT code, 6 runs (76 atoms): 25 to 35 s each on one H100.", "screened hybrid single point in our DFT code (75 atoms): 23 s on one H200.", "screened hybrid single point with a search for a lower electronic state in our DFT code, 4 runs (76 atoms): 41 to 87 s each on one H100.", "rev-vdW-DF2 single point in our DFT code (75 atoms): 21 s on 16 vCPUs (AMD EPYC).", "rev-vdW-DF2 relaxation with a search for a lower electronic state in our DFT code, 4 runs (76 atoms): 65 to 203 s each on 16 vCPUs (AMD EPYC 9755, Intel Xeon 6975P-C).", "r²SCAN+rVV10 spin–orbit single point in our DFT code (75 atoms): 12 s on one H100.", "r²SCAN+rVV10 spin–orbit single point with a search for a lower electronic state in our DFT code, 4 runs (76 atoms): 23 to 40 s each on one H100."]}